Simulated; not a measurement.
{"formula": "TiCoSb", "space_group": "F-43m", "property": "relaxed structure and ground state", "method": {"name": "optB86b-vdW", "program": "VASP 6.6.1", "in_general": "The crystal is relaxed with density functional theory in VASP, a plane-wave PAW code, using optB86b-vdW, a nonlocal van der Waals functional, with spin. DFT starts from a learned potential's guess (PET-MAD or PET-OMat) where that lies near the starting structure, and from the starting structure too where the guess goes far. A few collinear magnetic orders are tried wherever a moment survives, and the relaxation keeps the starting symmetry unless such an order lowers it. All this is at 0 K, for perfectly ordered crystals, without zero-point energy, spin–orbit coupling or a Hubbard U. VASP gives the energies, forces and stresses, and our own optimiser moves the atoms and the cell, with the stress corrected for the finite cutoff."}, "structure": {"cell": {"a": 5.852}, "sites": [["Ti", "4a", 0, 0, 0], ["Co", "4c", 0.25, 0.25, 0.25], ["Sb", "4b", 0.5, 0.5, 0.5]], "relaxed_in": "optB86b-vdW", "starting_structure": "a calculated one from the Materials Project", "before_relaxation": {"space_group": "F-43m", "cell": {"a": 5.857}, "sites": [["Ti", "4a", 0, 0, 0], ["Co", "4c", 0.25, 0.25, 0.25], ["Sb", "4b", 0.5, 0.5, 0.5]]}}, "values": {"volume_Å3_per_atom": 16.7, "density_g_per_cm3": 7.57, "formation_energy_eV_per_atom": -0.665, "band_gap_eV": 1.08, "least_direct_gap_eV": 1.76, "magnetic_order": "none"}, "notes_on_the_results": {"notes": ["Relaxed TiCoSb: space group F-43m, 3 atoms in the primitive cell, 16.70 Å³ per atom, 7.57 g/cm³", "Neighbours: Ti has 4 Co at 2.53 Å and 6 Sb at 2.93 Å. Co has 4 Sb at 2.53 Å and 4 Ti at 2.53 Å. Sb has 4 Co at 2.53 Å and 6 Ti at 2.93 Å.", "Formation energy: −0.665 eV per atom, from ω-Ti (space group P6/mmm; optB86b-vdW puts this form 11 meV per atom lower than hcp Ti), ferromagnetic hcp Co (space group P6_3/mmc) and rhombohedral Sb (space group R-3m).", "Magnetism: no moments survive from a start with parallel spins.", "Band gap (optB86b-vdW): 1.08 eV, indirect, from Γ to X. The least direct gap is 1.76 eV, at a point near k = (0.21, 0.21, 0). Here k is in the reciprocal axes of the conventional cell."]}, "run_times": {"this_calculation": ["VASP, optB86b-vdW single point, 2 runs (3 atoms): 17 s (5×5×5 k-mesh, spin-polarised, light settings) and 24 s (7×7×7 k-mesh) on 16 vCPUs.", "The learned potential PET-OMat, finite-difference Hessian to precondition DFT's relaxation (3 atoms): 7 s on 4 vCPUs (AMD EPYC).", "VASP, optB86b-vdW relaxation (3 atoms, 5×5×5 k-mesh, 2 steps): 40 s on 16 vCPUs (Intel Xeon).", "VASP, optB86b-vdW single point with band energies (3 atoms, 6×6×6 k-mesh, bands at 92 k-points): 35 s on 16 vCPUs (Intel Xeon).", "Together these used 31 vCPU-minutes."]}}